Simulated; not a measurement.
{"formula": "Mg2SnGeN4", "space_group": "Pmn2_1", "property": "point defect", "of": {"defect": "N vacancy", "site": ["N", "2a", 0, 0.364, 0.1066]}, "method": {"name": "HSE06 supercell at one k-point, with the atoms held where r²SCAN left them after a search in PBEsol, and corrected for its size", "program": "VASP 6.6.1, with our DFT code for the band gap and the permittivities, and pydefect 0.10.1 for the correction", "known_error": "Seven anion vacancies' levels were 0.5 eV from measured ones on average."}, "notes": ["The remaining notes are on the crystal's structure and ground state.", "The gap in r²SCAN is typically 20 to 30% too narrow, by our tests."], "caution": "Some of these results are doubtful; see the notes after them.", "structure": {"cell": {"a": 6.532, "b": 5.856, "c": 5.329}, "sites": [["Mg", "4b", 0.249, 0.1658, 0], ["Sn", "2a", 0, 0.3462, 0.4962], ["Ge", "2a", 0, 0.6665, 0.9935], ["N", "2a", 0, 0.364, 0.1066], ["N", "2a", 0, 0.6693, 0.6445], ["N", "4b", 0.2337, 0.824, 0.1063]], "relaxed_in": "r²SCAN", "starting_structure": "a calculated one from the Alexandria database"}, "values": {"host_band_gap_eV": 2.73, "stable_charges": [3, 1, 0], "further_charges_may_be_stable": true, "transition_levels": [{"charges": "+3/+1", "above_valence_band_eV": 0.36, "below_conduction_band_eV": 2.37}, {"charges": "+1/0", "above_valence_band_eV": 2.44, "below_conduction_band_eV": 0.29}]}, "ground_state": {"method": "r²SCAN", "program": "our DFT code", "energy_above_hull_meV_per_atom": 19, "magnetic_order": "none"}, "notes_on_the_results": {"notes": ["Charges from +3 to −1 were calculated, in a supercell of 64 atoms whose images lie 10.3 Å apart. There, at one mean-value k-point, away from Γ, VASP relaxed 13 defect structures with PBEsol, and then, with r²SCAN, the best at each charge that the defect held. A relaxation stops, often at its first step in the second functional, once it is predicted to gain under 4 meV more in the first or 8 meV in the second, and that gain is counted. One that runs out of steps may have up to 50 meV left. The size correction (after Kumagai and Oba) uses a static permittivity of 7.9 to 9.9 by axis. Of three sites it is on the one that is lowest at a charge of +3, by 0.11 and 0.31 eV in PBEsol. Its other charges were started only there, and on another site its levels may differ.", "VASP then ran HSE06 on five of the defect's structures and on the perfect cell, with the atoms held. Those are the states that were stable in r²SCAN or might become so, and the hybrid hasn't tested any other charge. The valence-band top is the perfect cell's highest level, moved by r²SCAN's step from its k-point to the true top, and the gap of 2.7 eV is HSE06's by our DFT code. These values leave out spin–orbit coupling, which hardly changes the ground state's gap.", "As the Fermi level rises through the gap, the defect's charge goes from +3 to +1, then 0. (+3/+1) lies 0.36 eV above the valence-band top and 2.37 eV below the conduction-band bottom. It takes more than one electron at once, but there the charge +2 lies 0.06 eV higher, so near that a negative U isn't shown. (+1/0) lies 2.44 eV above the valence-band top and 0.29 eV below the conduction-band bottom. No negative state was found to be stable in the gap (though the crossing (0/−1) lies only 0.16 eV inside the conduction band).", "Counting from the valence-band top, the study from r²SCAN's energies, in the same gap, has (+3/+2) at 0.31 eV; (+2/+1) at 0.32 eV; (+1/0) at 2.36 eV.", "At a charge of +3, its nearest Ge (at first 1.87 Å away) moves about 0.45 Å outwards, its 2 nearest Mg (at first 2.08 Å away) move about 0.3 Å outwards, and its nearest Sn (at first 2.08 Å away) moves about 0.6 Å outwards. At a charge of +1, its nearest Ge (at first 1.87 Å away) moves about 0.05 Å outwards, its 2 nearest Mg (at first 2.08 Å away) move about 0.15 Å outwards, and its nearest Sn (at first 2.08 Å away) moves about 0.15 Å inwards. At a charge of 0, with one unpaired electron and 44% of the atoms' spin on one Ge and one Sn, its nearest Ge (at first 1.87 Å away) moves by under 0.05 Å on average, its 2 nearest Mg (at first 2.08 Å away) move about 0.05 Å outwards, and its nearest Sn (at first 2.08 Å away) moves about 0.15 Å inwards.", "In the study in r²SCAN, the last hole at a charge of +3 is bound hardly more deeply, if at all, than one that traps itself in the perfect crystal, which gains perhaps 0.19 eV with its self-interaction avoided. So it may belong or pass to the host, and that charge may not be stable. HSE06 often makes so wide a gap too narrow, by a few tenths of an eV or, in the widest, by over 2 eV, so levels may lie further from one edge or both than is given, and one just inside the true gap may be missed."]}, "run_times": {"this_property": ["Our DFT code, r²SCAN single point (16 atoms, 48 k-points): 11 s on 4 vCPUs (AMD EPYC).", "Our DFT code, HSE06 single point with band energies (16 atoms, 54 k-points, bands at 2 k-points): 1.7 min on 16 vCPUs (AMD EPYC).", "Our DFT code, r²SCAN single point with band energies (16 atoms, 108 k-points, bands at 4 k-points): 14 s on 4 vCPUs (AMD EPYC).", "Our DFT code, r²SCAN DFPT Γ-point phonons, permittivity and Born charges with their ground state (16 atoms, 72 k-points, further k-points of its own for the field's response): 74 s on 16 vCPUs (AMD EPYC).", "pydefect, finite-size charge corrections, 18 runs: 2 to 3 s each on 4 vCPUs, summing to 44 s.", "Its runs, timed or not, include those on the perfect crystal, and the semilocal search for the defect's structures."]}}